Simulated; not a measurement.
{"formula": "Hf2InC", "space_group": "P6_3/mmc", "property": "the elastic constants, and the bulk, shear and Young's moduli, in a hybrid", "method": {"name": "small strains in a hybrid, starting from the crystal as relaxed in r²SCAN0", "program": "dft", "run_in": "r²SCAN0", "as_run": ["The DFT code strained the relaxed crystal in r²SCAN0. Its stresses are corrected for a coarse k-mesh by runs of r²SCAN. r²SCAN has next to no gap there, so a second coarse mesh checks that correction. With unscreened exchange a metal's shear constants may be further off."], "in_general": "The crystal is strained slightly along each independent direction, in the hybrid that relaxed it and its own magnetic order. Each cell's atoms are relaxed on a coarse k-mesh, and r²SCAN's change of stress on a fine one corrects for that, except in a magnetic or correlated insulator, or where a strain nearly closes r²SCAN's gap. The moduli are Hill's means at 0 K. The DFT code relaxes the crystal and each strained cell's atoms, and gives the stresses. Our own scripts combine them and fit the constants.", "caveats": ["Those differ slightly, which adds to the error of any difference between the runs, and can by itself fail a check."]}, "notes": ["The DFT code strained the relaxed crystal in r²SCAN0. Its stresses are corrected for a coarse k-mesh by runs of r²SCAN. r²SCAN has next to no gap there, so a second coarse mesh checks that correction. With unscreened exchange a metal's shear constants may be further off."], "structure": {"cell": {"a": 3.311, "c": 14.754}, "sites": [["Hf", "4f", "1/3", "2/3", 0.5822], ["In", "2c", "1/3", "2/3", 0.25], ["C", "2a", 0, 0, 0]], "relaxed_in": "r²SCAN0", "starting_structure": "a calculated one from the Materials Project"}, "values": {"bulk_modulus_in_GPa": 147, "shear_modulus_in_GPa": 114, "Young's_modulus_in_GPa": 272}, "notes_on_the_results": {"notes": ["Elastic constants in GPa (atoms relaxed under strains of about 2%, x along a and y in the plane of a and b): C₁₁ = 320, C₁₂ = 62.7, C₁₃ = 67.1, C₃₃ = 288, C₄₄ = 100.", "A polycrystal, by Hill's mean: bulk modulus 147 GPa, shear modulus 114 GPa, Young's modulus 272 GPa, Poisson's ratio 0.19.", "With 128 k-points on the coarse mesh in place of 98, the bulk and shear moduli are 147 and 108 GPa, and single strains' stiffnesses move by up to 10%.", "Held at r²SCAN0's lattice and not its own, and with its atoms relaxed, r²SCAN gives a bulk modulus of 142 GPa and a shear modulus of 102 GPa."], "on_the_method": {"caveats": ["With 128 k-points on the coarse mesh in place of 98, the bulk and shear moduli are 147 and 108 GPa, and single strains' stiffnesses move by up to 10%."]}}, "run_times": {"this_calculation": ["r²SCAN relaxation in a fixed cell for the elastic constants, 5 runs (8 atoms, 2,000 k-points): from 20 s (3 steps) to 1.8 min (4 steps) on 16 vCPUs, summing to 4.7 min.", "r²SCAN0 relaxation in a fixed cell for the elastic constants, 4 runs (8 atoms, 98 k-points): from 2.3 min (3 steps) to 4.2 min (4 steps) on 16 vCPUs, summing to 13 min.", "r²SCAN single point for the elastic constants, 8 runs (8 atoms): from 4 s to 14 s (both of those: 98 k-points) on 4 vCPUs, summing to 69 s.", "r²SCAN single point for the elastic constants, 2 runs (8 atoms, 2,000 k-points): 14 to 35 s each on 4 vCPUs.", "r²SCAN single point for the elastic constants, 2 runs (8 atoms, 2,000 k-points): 15 to 22 s each on 16 vCPUs (AMD EPYC).", "r²SCAN0 single point for the elastic constants, 4 runs (8 atoms, 128 k-points): 31 to 74 s each on 16 vCPUs (AMD EPYC), summing to 3.6 min.", "Together these used 5.9 vCPU-hours."]}}